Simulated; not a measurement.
{"formula": "Pd2ZnBi", "space_group": "P4/mmm", "property": "electric field gradients and quadrupole couplings", "method": {"name": "r²SCAN", "program": "our DFT code", "known_error": "In our tests on 74 crystals, 83 quadrupole couplings of various elements lay typically 10% from the measured ones, and within 25% four times in five, though small ones can be far off."}, "notes": ["The gradients are for atoms at rest. Vzz is the tensor's principal value of largest size. A coupling is the size of eQVzz/h, for the isotope's tabulated quadrupole moment Q (Stone, IAEA, INDC(NDS)-0833, 2021, and for Bi arXiv:2503.19488). The gradients are calculated with harder PAW data than usual, which can change the gradients at elements other than Bi by about a tenth.", "Spin–orbit coupling is left out, which can move the gradients at and beside Bi. In our tests it moved some heavy elements' by next to nothing, and Bi's in Bi₂Se₃ by over half.", "The gradient at Pd is what is left of large parts that cancel. In our repeats of gradients over 0.3 × 10²¹ V/m² that passed our other checks, our DFT code's and VASP's sizes differed by over a quarter at 3 of 36 sites of Pd and 12 of 55 of Pt."], "caution": "Some of these results are doubtful; see the notes after them.", "structure": {"cell": {"a": 3.179, "c": 6.975}, "sites": [["Pd", "2g", 0, 0, 0.2023], ["Zn", "1c", 0.5, 0.5, 0], ["Bi", "1d", 0.5, 0.5, 0.5]], "relaxed_in": "r²SCAN", "starting_structure": "a calculated one from the Alexandria database"}, "values": {"sites": {"Pd": {"Vzz_1e21_V_per_m2": -1.76, "asymmetry": 0.0, "isotope": "105Pd", "quadrupole_coupling_size_MHz": 28.1, "highest_NQR_line_MHz": 8.43}, "Zn": {"Vzz_1e21_V_per_m2": 2.4, "asymmetry": 0.0, "isotope": "67Zn", "quadrupole_coupling_size_MHz": 7.09, "highest_NQR_line_MHz": 2.13}, "Bi": {"Vzz_1e21_V_per_m2": -1.28, "asymmetry": 0.0, "Vzz_axis": "along c", "isotope": "209Bi", "quadrupole_coupling_size_MHz": 13.0, "highest_NQR_line_MHz": 2.17}}}, "ground_state": {"method": "r²SCAN", "program": "our DFT code", "energy_above_hull_meV_per_atom": 134, "magnetic_order": "none"}, "notes_on_the_results": {"notes": ["At Bi, a coarser mesh of k-points changes the gradient by 24%.", "By Löwdin's projections, Bi's p orbital along the axis of Vzz holds 1.17 electrons, and the two across it 1.01 each on average. These counts move charge from anions to cations, so they compare only between sites with like neighbours, and to about 0.03 electron. In our tests an imbalance of under 0.2 electron followed the gradient poorly.", "At Pd and Zn, a coarser mesh of k-points may change the gradient by up to a quarter, or by 0.04 × 10²¹ V/m² where it is small."]}, "run_times": {"this_property": ["Our DFT code, r²SCAN single point with electric field gradients (4 atoms, 13,750 k-points, 800 eV cutoff): 35 s on 16 vCPUs (AMD EPYC).", "Our DFT code, r²SCAN single point with electric field gradients (4 atoms, 5,408 k-points, 800 eV cutoff): 2.1 min on 4 vCPUs (Intel Xeon).", "Our DFT code, r²SCAN single point (4 atoms, 3,072 k-points): 42 s on 4 vCPUs (Intel Xeon).", "Together these used 21 vCPU-minutes."]}}